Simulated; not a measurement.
{"formula": "BiCrS3", "space_group": "P2_1/m", "property": "magnetic ground state among collinear orders", "method": {"name": "r²SCAN+rVV10", "program": "dft", "known_error": "On insulators without a U in our tests, it told rightly whether a magnet has a net moment or is an antiferromagnet in 124 of 135, missed measured ordered moments by 0.4 μB on average, and gave an order to 9 of 22 that really have none. Its competing phases and elements may have used any of our builds. Put on one zero, their energies agreed within 0.13 meV per atom in nine of ten, but about one magnetic run in fifty ended in another state."}, "notes": ["The moments are spins alone, and a site's is that within a sphere whose radius is about 0.4 of its atom's shortest bond.", "A label such as S1 counts that element's sites, in the structure's order.", "The values with spin–orbit coupling rest on a further run, with no atom moved and the spins started along c. All the others leave it out.", "Without a U, the gap in r²SCAN+rVV10 of a compound with moments on an open d shell can be several times too narrow."], "caution": "Some of these results are doubtful; see the notes after them.", "structure": {"cell": {"a": 6.624, "b": 3.685, "c": 8.979, "beta": 90.86}, "sites": [["Bi", "2e", 0.0799, 0.25, 0.2031], ["Cr", "2e", 0.4263, 0.25, 0.8293], ["S", "2e", 0.1256, 0.25, 0.6574], ["S", "2e", 0.443, 0.25, 0.321], ["S", "2e", 0.6994, 0.25, 0.0132]], "relaxed_in": "r²SCAN+rVV10", "starting_structure": "a calculated one from the Alexandria database"}, "values": {"magnetic_order": "ferromagnetic", "kind_of_order_is_decided_in_this_method": false, "net_moment_μB_per_formula_unit": 3.0, "magnetisation_T": 0.32, "site_moments_μB": {"Cr": 2.83, "S1": -0.05, "S2": -0.08, "S3": -0.06}, "with_spin_orbit": {"sizes_of_spin_moments_μB": {"Cr": 2.83}, "net_spin_moment_μB_per_formula_unit": 2.99}, "without_it_on_the_same_k_points": {"sizes_of_spin_moments_μB": {"Cr": 2.83}, "net_spin_moment_μB_per_formula_unit": 3.0}, "list_of_orders": [{"order": "parallel spins", "energy_meV_per_magnetic_atom": 0}, {"order": "spins opposed in none of the Cr–Cr pairs at 3.69 Å, all at 6.28 Å and none at 6.62 Å", "energy_meV_per_magnetic_atom": 1.0}, {"order": "spins opposed in none of the Cr–Cr pairs at 3.69 Å, none at 6.28 Å and half at 6.62 Å", "energy_meV_per_magnetic_atom": 6.1}, {"order": "spins opposed in none of the Cr–Cr pairs at 3.69 Å, none at 6.28 Å and all at 6.62 Å", "energy_meV_per_magnetic_atom": 12.9}]}, "ground_state": {"method": "r²SCAN+rVV10", "program": "dft", "energy_above_hull_meV_per_atom": 102}, "notes_on_the_results": {"notes": ["By their coarse meshes of k-points, the list's energies can be several meV off.", "The crystal lies 102 meV per atom above another structure of this formula, one built by analogy with a form of CrSbS₃, in space group Pnma.", "The magnetic order is undecided, since the lowest states are too close to rank with confidence. One of them has opposed spins and no net moment, and the values are for another.", "This is the lowest state found from 17 collinear starts. The list's distances and energies, per Cr, are from rougher runs with fewer k-points, on the structure relaxed from parallel spins. With the full k-points, and relaxed only where that promised a gain, the best other state lies 1.0 meV per Cr higher. The gap depends on the order: in r²SCAN+rVV10 and on the same k-points, another state, with opposed spins and no net moment, has a gap that is 0.09 eV wider. The list leaves out further states, from +13.4 up."]}}